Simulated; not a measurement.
{"formula": "C6H2F4", "space_group": "C2/c", "property": "Bader charges", "method": {"name": "r²SCAN+rVV10, with Bader's analysis of the density", "program": "our DFT code", "known_error": "In our tests on over 100 crystals, our DFT code's and VASP's mean charges of an element differed by 0.01 e in the median, and by about 0.3 e at most, in perchlorates, where our DFT code's match a calculation with all the electrons."}, "notes": ["Sites are numbered by element in the order of the structure's list, and are given only where an element's atoms differ by 0.05 e or more.", "A Bader charge is not an oxidation state: in a salt it's usually smaller, and in an alloy it also counts how the atoms share the space.", "Our own script averages the atoms' charges, and gives any maximum of the density on a bond between two like atoms of a non-metal or metalloid to those atoms.", "The remaining notes are on the crystal's structure and ground state.", "In a crystal of molecules, the gap in r²SCAN+rVV10 was typically 35 to 45% narrower than by G₀W₀ in our tests."], "structure": {"cell": {"a": 18.313, "b": 6.881, "c": 8.834, "beta": 113.84}, "sites": [["C", "8f", 0.0771, 0.2049, 0.2112], ["C", "8f", 0.0946, 0.3909, 0.2771], ["C", "8f", 0.1075, 0.0429, 0.3087], ["C", "8f", 0.1433, 0.4148, 0.4431], ["C", "8f", 0.1565, 0.0671, 0.4757], ["C", "8f", 0.1734, 0.2519, 0.5412], ["H", "8f", 0.0923, 0.1005, 0.7547], ["H", "8f", 0.1814, 0.0565, 0.0555], ["F", "8f", 0.0293, 0.1889, 0.0506], ["F", "8f", 0.064, 0.4539, 0.6822], ["F", "8f", 0.1607, 0.4069, 0.0066], ["F", "8f", 0.2199, 0.2795, 0.7021]], "relaxed_in": "r²SCAN+rVV10", "starting_structure": "a measured one from the Crystallography Open Database"}, "values": {"mean_charges_e": {"C": 0.41, "H": 0.12, "F": -0.67}, "charges_of_unlike_sites_e": {"C1": 0.57, "C2": 0.62, "C3": 0.05, "C4": 0.62, "C5": 0.05, "C6": 0.56}, "mean_basin_volumes_Å3": {"C": 8.9, "H": 6.0, "F": 15.1}}, "ground_state": {"method": "r²SCAN+rVV10", "program": "our DFT code", "energy_above_hull_meV_per_atom": 332, "magnetic_order": "none"}, "notes_on_the_results": {"notes": ["The remaining notes are on the crystal's structure and ground state.", "Its volume ends 8% smaller than in the measured structure from which it began. The calculation leaves out thermal and zero-point expansion.", "Another structure of this formula, a measured one (COD 7212333) in space group P2_1/c, made of separate C₆H₂F₄ molecules whose atoms are bonded differently, lies 10 meV per atom below the crystal."]}, "run_times": {"this_property": ["Our DFT code, r²SCAN+rVV10 single point with Bader charges (48 atoms, 100 k-points): 40 s on 16 vCPUs (Intel Xeon)."]}}